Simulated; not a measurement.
{"material": "amorphous La₅₃Ti₃₃Si₁₄ oxide", "family": "amorphous high-κ oxides", "design": {"base": "La", "second": "Si", "second_percent": 14, "third": "Ti", "third_percent": 33, "fourth": null, "fourth_percent": 0, "nitrogen": 0}, "nominal_atomic_percent": {"La": 19.38, "O": 63.44, "Si": 5.12, "Ti": 12.07}, "method": "One cell of this glass, which learned potentials quenched from the melt and DFT then relaxed. One cell's values scatter about the glass's. Springs kept the hot anions from pairing. So fast a quench leaves more disorder than a real glass has, and the composition may really crystallise or unmix. VASP then calculated the cells in r²SCAN+rVV10 at one k-point, without spin. A cell counts as relaxed if no force is over 0.15 eV/Å. A learned potential proposes how the ions follow a strain or a field, and directions in which it slides are pinned. That can leave one cell's modulus a fifth too high. The moduli are Voigt's averages, an upper bound. Neighbours are counted within 1.32 times the cation's usual distance to its three nearest anions, and their means are over the cations. The mean bond length averages each kind of bond's median. The formation energy is from the elements' crystals and molecules, whose runs had their own cutoff and k-meshes, with no correction. The electrons' responses are plain r²SCAN's. The spectrum is of independent electrons on a finer mesh, with the empty bands raised by HSE06's shift. Tauc's line is fitted where α is 30,000 to 200,000 per cm, and no gap is given where it ends well below the cells' lowest transitions. The index is at 633 nm, from ε∞ in a finite field, with that spectrum's dispersion.", "check_against_measurements": {"summary": "Against measurements on dense films and bulk glasses of oxides and oxynitrides, this method's mean error, and its root-mean-square error in a change, were: density 1% low and 5% (45 cases); Young's modulus 18% low and 21% (29 cases); index 1% high and 3% (34 cases); dielectric constant κ 3% low and 37% (76 cases); Tauc gap 13% low and 23% (31 cases, and 1 with no value). Over amorphous materials of all sorts, they were 1% high and 2% for 50 bond lengths, and 1% high and 13% for 53 coordination numbers. No formation energy or thermal conductivity was compared.", "properties": {"density": {"bar": "met", "least_change_taken_as_resolved": "12%"}, "Young's modulus": {"bar": "missed, with an error in a change of 21% (23% among films), against a bar of 11% and 64% for predicting no change", "least_change_taken_as_resolved": "26%"}, "refractive index": {"bar": "missed, with an error in a change of 4.1% among films, against a bar of 3.5% and 19% for predicting no change", "least_change_taken_as_resolved": "7%"}, "dielectric constant κ": {"bar": "missed, with an error in a change of 37% (45% among films), against a bar of 15% and 90% for predicting no change", "least_change_taken_as_resolved": "57%"}, "Tauc gap": {"bar": "missed, with an error in a change of 23%, against a bar of 9% and 39% for predicting no change", "least_change_taken_as_resolved": "26%"}, "mean bond length": {"bar": "missed, with an error in a change of 2.7% among films, against a bar of 2% and 22% for predicting no change", "least_change_taken_as_resolved": "4%"}, "mean coordination number": {"bar": "missed, with an error in a change of 13% (15% among films), against a bar of 10% and 69% for predicting no change", "least_change_taken_as_resolved": "17%"}}}, "known_limit": "In the comparison with measurements, five of nine films with much La or Zr had a calculated κ of 1.6 to 1.8 times the measured one, though two of LaLuO₃ had a third too little. So a rise in κ that comes from adding either may not be real.", "atoms_in_the_cell": {"La": 18, "O": 61, "Si": 5, "Ti": 12}, "density_g_per_cm3": 5.136, "youngs_modulus_gpa": 93.365, "mean_coordination": 6.229, "mean_bond_length_angstrom": 2.265, "formation_energy_ev_per_atom": -3.571, "bulk_modulus_gpa": 94.455, "shear_modulus_gpa": 34.962, "failures": [], "structure_from_the_learned_potential": {"cubic_cell_side_angstrom": 11.094, "positions_angstrom": {"La": [[0.448, 8.901, 1.522], [10.926, 2.885, 5.044], [3.979, 3.823, 3.216], [2.462, 6.67, 10.728], [2.324, 0.059, 3.943], [3.752, 7.834, 3.515], [5.88, 0.752, 9.835], [9.567, 6.412, 10.126], [6.111, 6.515, 0.769], [0.604, 3.425, 1.218], [5.443, 5.605, 8.151], [9.311, 6.01, 6.54], [8.603, 8.855, 3.939], [9.685, 0.565, 10.112], [7.735, 3.013, 1.934], [3.829, 9.057, 7.79], [3.651, 2.083, 7.289], [0.814, 6.16, 3.918]], "O": [[9.134, 1.634, 3.756], [7.275, 8.464, 2.074], [0.188, 7.949, 10.485], [5.426, 7.865, 9.306], [5.539, 3.671, 1.057], [6.452, 1.331, 2.698], [4.021, 4.303, 6.546], [10.361, 10.086, 3.093], [4.376, 8.121, 1.083], [0.075, 10.498, 5.702], [5.118, 5.966, 2.985], [0.637, 1.487, 3.018], [7.624, 10.302, 9.099], [0.665, 10.922, 0.099], [1.572, 8.773, 4.318], [9.634, 4.862, 0.871], [10.064, 4.604, 3.329], [1.701, 4.01, 3.418], [7.859, 2.22, 10.235], [0.322, 2.413, 10.118], [3.07, 6.441, 8.016], [9.603, 4.351, 8.669], [6.178, 10.2, 0.463], [7.684, 5.522, 2.33], [0.757, 5.042, 10.173], [10.678, 7.185, 8.138], [2.279, 9.098, 9.649], [1.875, 3.715, 7.902], [5.968, 7.762, 4.638], [10.61, 1.831, 7.481], [1.96, 0.6, 8.572], [4.395, 5.341, 10.502], [0.542, 5.054, 6.05], [1.752, 1.342, 6.001], [8.871, 10.312, 0.857], [6.714, 3.45, 7.83], [9.975, 7.107, 2.307], [6.67, 5.409, 6.066], [2.836, 6.232, 5.117], [10.777, 10.196, 8.484], [4.722, 10.36, 3.006], [6.765, 10.268, 4.83], [2.986, 3.629, 0.841], [10.486, 7.905, 5.395], [6.218, 8.826, 7.036], [7.246, 5.081, 10.033], [1.491, 8.782, 6.997], [4.503, 2.83, 9.72], [4.633, 0.108, 8.104], [1.897, 6.878, 1.862], [8.801, 3.635, 5.867], [6.257, 1.779, 5.645], [4.038, 1.608, 4.22], [6.512, 3.956, 4.058], [8.338, 6.605, 4.488], [7.775, 8.151, 10.714], [3.762, 0.121, 11.024], [9.757, 1.863, 1.138], [7.967, 7.086, 8.239], [2.531, 9.861, 1.883], [4.238, 9.516, 5.468]], "Si": [[9.322, 5.625, 2.293], [0.596, 8.957, 5.619], [4.342, 3.76, 11.033], [5.828, 9.135, 5.504], [7.563, 9.362, 0.755]], "Ti": [[0.483, 8.6, 8.706], [7.04, 3.437, 5.838], [4.339, 9.953, 1.286], [0.583, 0.48, 7.226], [7.919, 3.673, 9.176], [7.073, 8.566, 8.805], [10.093, 0.767, 2.59], [0.38, 3.712, 8.94], [2.142, 10.895, 10.21], [5.724, 0.729, 4.129], [6.672, 5.895, 4.214], [2.461, 5.299, 6.714]]}}, "structure_relaxed_by_dft": {"cubic_cell_side_angstrom": 11.066, "positions_angstrom": {"La": [[0.45, 8.888, 1.536], [10.852, 2.822, 5.034], [4.094, 3.674, 3.134], [2.472, 6.723, 10.711], [2.222, 0.054, 3.931], [3.777, 7.823, 3.499], [5.856, 0.784, 9.758], [9.562, 6.439, 10.136], [6.105, 6.524, 0.755], [0.625, 3.374, 1.252], [5.379, 5.49, 8.18], [9.352, 5.964, 6.549], [8.59, 8.792, 3.987], [9.675, 0.585, 10.019], [7.707, 2.989, 1.886], [3.857, 8.956, 7.762], [3.556, 2.024, 7.152], [0.847, 6.081, 3.869]], "O": [[8.934, 1.552, 3.638], [7.295, 8.496, 2.099], [0.174, 7.987, 10.472], [5.471, 7.787, 9.259], [5.586, 3.717, 0.971], [6.043, 1.648, 2.771], [3.98, 4.279, 6.511], [10.305, 10.026, 3.084], [4.404, 8.157, 1.09], [0.012, 10.407, 5.629], [5.101, 5.921, 3.003], [0.539, 1.463, 3.012], [7.599, 10.317, 9.098], [0.673, 10.897, 0.053], [1.581, 8.745, 4.263], [9.572, 4.81, 0.826], [10.063, 4.524, 3.267], [1.798, 3.961, 3.367], [7.824, 2.226, 10.252], [0.323, 2.43, 10.096], [3.078, 6.416, 8.012], [9.622, 4.365, 8.68], [6.191, 10.268, 0.501], [7.662, 5.508, 2.314], [0.81, 5.055, 10.258], [10.853, 7.029, 8.145], [2.301, 9.07, 9.613], [1.841, 3.699, 7.878], [6.037, 7.771, 4.613], [10.413, 1.668, 7.484], [1.854, 0.578, 8.529], [4.339, 5.357, 10.511], [0.535, 4.967, 5.985], [1.594, 1.336, 5.96], [8.87, 10.363, 0.87], [6.781, 3.443, 7.839], [9.982, 7.05, 2.272], [6.634, 5.395, 6.084], [2.796, 6.296, 5.158], [10.644, 10.057, 8.41], [4.685, 10.396, 3.023], [6.765, 10.292, 4.802], [3.03, 3.461, 0.822], [10.516, 7.797, 5.384], [6.259, 8.835, 7.014], [7.239, 5.124, 9.987], [1.516, 8.814, 6.959], [4.545, 2.913, 9.59], [4.53, 0.08, 8.099], [1.934, 6.887, 1.872], [8.796, 3.615, 5.86], [6.209, 1.803, 5.689], [3.92, 1.553, 4.482], [6.554, 3.963, 4.069], [8.366, 6.529, 4.479], [7.765, 8.179, 10.71], [3.77, 0.185, 10.993], [9.725, 1.867, 1.098], [8.135, 7.186, 8.225], [2.525, 9.883, 1.844], [4.251, 9.483, 5.455]], "Si": [[9.302, 5.576, 2.263], [0.617, 8.896, 5.577], [4.342, 3.751, 10.964], [5.85, 9.14, 5.485], [7.565, 9.399, 0.777]], "Ti": [[0.521, 8.552, 8.677], [7.032, 3.442, 5.846], [4.339, 9.996, 1.295], [0.481, 0.394, 7.19], [7.94, 3.686, 9.197], [7.106, 8.565, 8.776], [9.976, 0.717, 2.514], [0.416, 3.786, 8.996], [2.162, 10.878, 10.157], [5.618, 0.767, 4.198], [6.669, 5.873, 4.22], [2.444, 5.29, 6.688]]}}, "run_times": ["melt and quench on the learned potential PET-MAD-S 1.6 (with VASP's single points, to correct its pressure), 6 runs (96 to 101 atoms): 5,152 to 5,828 s each on 4 vCPUs (Intel Xeon).", "r²SCAN+rVV10 relaxation in VASP, 6 runs (96 to 101 atoms): 396 to 1,682 s each on 16 vCPUs (AMD EPYC, Intel Xeon).", "r²SCAN response to a field in VASP, 4 runs (96 to 101 atoms): 1,817 to 3,098 s each on 16 vCPUs (AMD EPYC, Intel Xeon).", "r²SCAN+rVV10 force constants in VASP, 4 runs (96 to 101 atoms): 840 to 1,661 s each on 16 vCPUs (AMD EPYC).", "r²SCAN+rVV10 elastic constants in VASP, 6 runs (96 to 101 atoms): 1,824 to 3,241 s each on 16 vCPUs (AMD EPYC, Intel Xeon).", "HSE06 levels in VASP, 4 runs (96 to 101 atoms): 355 to 518 s each on 16 vCPUs (AMD EPYC, Intel Xeon).", "r²SCAN optical spectrum in VASP, 4 runs (96 to 101 atoms): 924 to 1,655 s each on 16 vCPUs (AMD EPYC, Intel Xeon)."]}